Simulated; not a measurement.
{"formula": "Ni3TeO6", "space_group": "R3", "property": "the elastic constants, and the bulk, shear and Young's moduli, in HSE06+D3", "method": {"name": "small strains in HSE06, starting from the crystal as relaxed in HSE06+D3", "program": "dft", "run_in": "HSE06+D3", "as_run": ["The DFT code strained the relaxed crystal in HSE06+D3. Its stresses aren't corrected for its coarse k-mesh, since we make no such correction for a magnetic insulator."], "by_quantity": ["bulk modulus, elastic constant C₁₁, elastic constant C₁₂, elastic constant C₁₃, elastic constant C₃₃, elastic constant C₄₄, elastic constant C₆₆, isotropic Poisson's ratio, isotropic shear modulus, isotropic Young's modulus: HSE06+D3; near a switch in D3"], "in_general": "The crystal is relaxed in HSE06, with D3 dispersion if its ground state is in HSE06+D3 or has layers, chains or molecules, and strained slightly along each independent direction, in its magnetic order. Each cell's atoms are relaxed on a coarse k-mesh, and r²SCAN's change of stress on a fine one corrects for that, except in magnetic, correlated or nearly gapless insulators. The moduli are Hill's means at 0 K. The DFT code relaxes the crystal and each strained cell's atoms, and gives the stresses. Our own scripts combine them and fit the constants."}, "notes": ["The DFT code strained the relaxed crystal in HSE06+D3. Its stresses aren't corrected for its coarse k-mesh, since we make no such correction for a magnetic insulator."], "caution": "Some of these results are doubtful; see the notes after them.", "values": {"bulk_modulus_in_HSE06+D3_in_GPa": "196 (near a switch in D3)", "shear_modulus_in_HSE06+D3_in_GPa": "90 (near a switch in D3)", "Young's_modulus_in_HSE06+D3_in_GPa": "235 (near a switch in D3)"}, "structure": {"cell": {"a": 5.076, "c": 13.68}, "sites": [["Ni", "3a", 0, 0, 0], ["Ni", "3a", 0, 0, 0.2028], ["Ni", "3a", 0, 0, 0.4935], ["Te", "3a", 0, 0, 0.6942], ["O", "9b", 0.0303, 0.6923, 0.7644], ["O", "9b", 0.0412, 0.3704, 0.2699]], "relaxed_in": "HSE06+D3", "starting_structure": "a measured one from the Crystallography Open Database"}, "notes_on_the_results": {"notes": ["Elastic constants in GPa (atoms relaxed under strains of about 1%, x along a and y in the plane of a and b): C₁₁ = 333, C₁₂ = 152, C₁₃ = 129, C₃₃ = 290, C₄₄ = 90.4, C₁₄ = 4.0, C₁₅ = 0.9.", "A polycrystal, by Hill's mean: bulk modulus 196 GPa, shear modulus 90.4 GPa, Young's modulus 235 GPa, Poisson's ratio 0.30."], "on_the_method": {"caveats": ["D3's coefficients change steeply with this crystal's size, which may have given it a false cell, energy, modulus or magnetic order."]}}, "run_times": {"this_calculation": ["HSE06+D3 relaxation in a fixed cell for the elastic constants, 5 runs (20 atoms, 32 k-points, spin-polarised, 4 steps): 56 s to 2.8 min each on 16 vCPUs, summing to 9.1 min."]}}